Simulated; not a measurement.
{"formula": "Cu2ZnSnS4", "space_group": "I-4", "property": "the gap and the moments in a hybrid functional", "method": {"name": "a hybrid functional, starting from the crystal as relaxed in r²SCAN", "program": "dft", "settings": {"hybrid": "r2SCAN0"}, "run_in": "r²SCAN0", "as_run": ["The DFT code calculated the crystal as relaxed in r²SCAN, with no atom moved, in r²SCAN0, which has 25% exact exchange at every range, with the rest of exchange and correlation from r²SCAN."], "in_general": "Bands and any moments are made self-consistent in the hybrid from the ground state's magnetic order, with atoms held and without spin–orbit coupling. The less a crystal screens, the more exact exchange it needs. In our tests against 125 nonmagnetic solids' measured gaps, HSE06 was mostly nearer where PBE0 gave under 5 eV, which averaged 0.5 too wide. PBE0 was nearer above. Beyond 6.5 eV both fell short. The DFT code gives the levels and the moments, and our own scripts find the band edges among them."}, "notes": ["The DFT code calculated the crystal as relaxed in r²SCAN, with no atom moved, in r²SCAN0, which has 25% exact exchange at every range, with the rest of exchange and correlation from r²SCAN."], "structure": {"cell": {"a": 5.414, "c": 10.823}, "sites": [["Cu", "2a", 0, 0, 0], ["Cu", "2c", 0, 0.5, 0.25], ["Zn", "2b", 0, 0, 0.5], ["Sn", "2d", 0, 0.5, 0.75], ["S", "8g", 0.2422, 0.2642, 0.3791]], "relaxed_in": "r²SCAN", "starting_structure": "a measured one from the Crystallography Open Database"}, "values": {"band_gap_by_r²SCAN0_in_eV": 2.18}, "notes_on_the_results": {"notes": ["Band gap (r²SCAN0): 2.18 eV, direct, at Γ. r²SCAN's own gap is 0.48 eV, and direct."]}, "run_times": {"this_calculation": ["r²SCAN0 single point (8 atoms, 5×5×5 k-mesh): 49 s on 16 vCPUs (Intel Xeon).", "r²SCAN0 single point with band energies (8 atoms, 5×5×5 k-mesh, bands at 1 k-point): 28 s on 16 vCPUs (AMD EPYC).", "Together these used 21 vCPU-minutes."]}}